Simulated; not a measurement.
{"formula": "VF5", "space_group": "Pnma", "property": "electronic permittivity and Born charges", "method": {"name": "HSE06 perturbation theory, with the ions held, on the structure from r²SCAN+rVV10", "program": "dft", "known_error": "In our tests of HSE06 on 19 crystals without moments, the electronic permittivity was typically 2% from the measured one, and at worst 35% too low."}, "notes": ["The indices and the reflectance, at normal incidence, hold well below the gap and above the vibrations, and the polarisability is by Clausius and Mossotti's relation. A single permittivity is a mean over directions, and the single index and the reflectance follow from the mean electronic permittivity. The principal indices are listed lowest first, and the birefringence is their spread.", "Tensors have x along a and y in the plane of a and b, and a Born tensor is that of the atom at its site's listed position, with a row for each direction of the field. An element's sites are numbered in the structure's order.", "The structure's stability wasn't tested in HSE06.", "The remaining notes are on the crystal's structure and ground state.", "The gap of a halide in r²SCAN+rVV10 is typically 25 to 35% too narrow, by our tests."], "structure": {"cell": {"a": 7.327, "b": 5.378, "c": 15.786}, "sites": [["V", "4c", 0.045, 0.25, 0.1419], ["V", "4c", 0.1016, 0.25, 0.6206], ["F", "4c", 0.0152, 0.25, 0.7223], ["F", "4c", 0.0244, 0.25, 0.2509], ["F", "4c", 0.1507, 0.25, 0.0439], ["F", "4c", 0.2578, 0.25, 0.538], ["F", "8d", 0.0307, 0.5141, 0.4167], ["F", "8d", 0.1035, 0.5144, 0.8777], ["F", "8d", 0.233, 0.5007, 0.1686]], "relaxed_in": "r²SCAN+rVV10", "starting_structure": "a measured one from the Crystallography Open Database"}, "values": {"electronic_permittivity": 2.45, "refractive_index": 1.57, "principal_refractive_indices": [1.546, 1.553, 1.6], "birefringence": 0.054, "reflectance_below_the_gap": 0.049, "electronic_polarisability_Å3_per_formula_unit": 6.06, "electronic_permittivity_tensor": [[2.41, 0, 0], [0, 2.56, 0], [0, 0, 2.39]], "born_charges_e": [{"site": "V1", "mean": 4.68, "tensor": [[4.61, 0, 0.05], [0, 5.28, 0], [-0.22, 0, 4.16]]}, {"site": "V2", "mean": 4.83, "tensor": [[4.72, 0, 0.23], [0, 5.47, 0], [-0.08, 0, 4.32]]}, {"site": "F1", "mean": -0.89, "tensor": [[-0.66, 0, 0.61], [0, -0.5, 0], [0.49, 0, -1.52]]}, {"site": "F2", "mean": -0.86, "tensor": [[-0.46, 0, 0.34], [0, -0.48, 0], [0.17, 0, -1.65]]}, {"site": "F3", "mean": -0.81, "tensor": [[-0.63, 0, 0.36], [0, -0.47, 0], [0.46, 0, -1.33]]}, {"site": "F4", "mean": -0.84, "tensor": [[-0.91, 0, 0.52], [0, -0.49, 0], [0.63, 0, -1.12]]}, {"site": "F5", "mean": -0.88, "tensor": [[-0.85, 0.6, -0.34], [0.61, -1.24, 0.39], [-0.3, 0.34, -0.53]]}, {"site": "F6", "mean": -0.84, "tensor": [[-0.96, 0.64, -0.18], [0.65, -1.19, 0.18], [-0.14, 0.14, -0.37]]}, {"site": "F7", "mean": -1.34, "tensor": [[-1.53, -1.09, 0.14], [-1.32, -1.98, 0.19], [0.14, 0.16, -0.52]]}]}, "ground_state": {"method": "r²SCAN+rVV10", "program": "dft", "energy_above_hull_meV_per_atom": 0, "magnetic_order": "none"}, "notes_on_the_results": {"notes": ["The remaining notes are on the crystal's structure and ground state.", "Its volume ends 9% smaller than in the measured structure from which it began. The calculation leaves out thermal and zero-point expansion."]}, "run_times": {"this_property": ["HSE06 single point (48 atoms, 6 k-points): 34 s on 16 vCPUs (AMD EPYC).", "HSE06 DFPT permittivity and Born charges with their ground state (48 atoms, 6 k-points, further k-points of its own for the field's response): 1.7 min on 32 vCPUs (AMD EPYC).", "Together these used 62 vCPU-minutes."]}}